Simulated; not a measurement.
{"formula": "TaPd3", "space_group": "I4/mmm", "property": "surface energy and work function", "of": {"face": "(0 0 1)", "termination": "half a plane of Pd, with TaPd at 2.00 Å beneath it as cut"}, "method": {"name": "r²SCAN on a slab", "program": "dft", "known_error": "In our r²SCAN tests, work functions were 0.2 eV too low on average and up to 0.7 (37 faces of 16 crystals), and five elements' mean surface energies within 21% of measurement; compounds' are untested."}, "notes": ["The surface stress is rough: in our test on one face of a metal, it went from 0.8 to 1.9 N/m with the mesh and the thickness.", "The cut leaves half of one plane on each side, and a face that ends in a whole plane can have very different values.", "The cut breaks 39.6 Pd–Pd (2.75 to 2.79 Å) and 26.4 Ta–Pd (2.79 Å) bonds per nm², for the two new faces together.", "The slab is bare and stoichiometric. A learned potential (PET-OMat) chose its cut and starting positions, from which r²SCAN relaxed it. A reconstruction may have been missed, and no other thickness was tried.", "The values leave out spin–orbit coupling."], "values": {"surface_energy_J_per_m2": 2.14, "work_function_eV": 4.26, "tensile_surface_stress_averaged_over_directions_N_per_m": 2.6, "outer_atoms_move_out_from_slab_middle_A": {"Pd": -0.23}}, "structure": {"cell": {"a": 3.894, "c": 8.007}, "sites": [["Ta", "2a", 0, 0, 0], ["Pd", "2b", 0, 0, 0.5], ["Pd", "4d", 0, 0.5, 0.25]], "relaxed_in": "r²SCAN", "starting_structure": "a measured one from the Crystallography Open Database", "slab": {"atoms": 32, "thickness_A": 16.0, "surface_cell": {"a": 5.51, "b": 5.51, "gamma": 90.0}}}, "ground_state": {"method": "r²SCAN", "program": "dft", "energy_above_hull_meV_per_atom": 0, "magnetic_order": "none"}, "notes_on_the_results": {"notes": ["Another cut of this face gives 2.3 J/m², as the mean of its two sides."]}, "run_times": {"this_property": ["The learned potential PET-OMat, first guess at the structure, which DFT may not use (4 atoms): 13 s on 4 vCPUs (Intel Xeon).", "The learned potential PET-OMat, screening and relaxations of candidate slabs, 3 runs (at most 112 atoms): from 25 s (1 face) to 2.0 min (13 faces) on 16 vCPUs (AMD EPYC), summing to 3.0 min.", "r²SCAN relaxation in a fixed cell, 5 runs (cell with vacuum): from 41 s (16 atoms, 100 k-points, 3 steps) to 2.0 min (32 atoms, 50 k-points, 4 steps) on 16 vCPUs (AMD EPYC), summing to 6.7 min.", "r²SCAN single point, 5 runs: from 20 s (8 atoms, 1,700 k-points) to 77 s (32 atoms, 98 k-points, cell with vacuum) on 16 vCPUs (AMD EPYC), summing to 3.9 min.", "r²SCAN single point, 5 runs: from 48 s (4 atoms, 3,724 k-points) to 1.9 min (16 atoms, 196 k-points, cell with vacuum) on 4 vCPUs, summing to 6.9 min.", "Together these used 4.1 vCPU-hours.", "These runs were for 5 cuts of its faces together."]}}